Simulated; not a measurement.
{"formula": "KBiCuCl6", "space_group": "C2", "property": "band gap", "method": {"name": "HSE06, without phonons or spin–orbit coupling, but for the values that name the coupling", "program": "dft", "known_error": "In our tests on 44 magnetic insulators of 3d metals, HSE06 missed the measured gap, mostly an edge of absorption, by 0.7 eV on average, and was usually too wide."}, "notes": ["The least direct gap is taken within one spin.", "That is with the moments along c, and is only an estimate, since a magnet's band edges may be other states in the two methods.", "Coordinates of k are in the reciprocal axes of the conventional cell.", "The remaining notes are on the crystal's structure and ground state.", "r²SCAN binds monovalent Cu in halides too weakly against divalent Cu and the metal, by 0.3 to 0.5 eV for each Cu atom in our tests against measurement. So it makes the real CuCl, CuBr and CuI unstable, and halides with less Cu too stable.", "r²SCAN+rVV10 can choose the wrong magnetic order, or give one to a crystal that really has none."], "caution": "The crystal's structure or ground state is in some doubt; see the notes after the results.", "structure": {"cell": {"a": 6.968, "b": 11.248, "c": 6.612, "beta": 94.6}, "sites": [["K", "2a", 0, 0, 0], ["Bi", "2b", 0, 0.6625, 0.5], ["Cu", "2b", 0, 0.3182, 0.5], ["Cl", "4c", 0.128, 0.4606, 0.7201], ["Cl", "4c", 0.1662, 0.174, 0.6938], ["Cl", "4c", 0.1912, 0.8044, 0.7567]], "relaxed_in": "r²SCAN+rVV10", "starting_structure": "a calculated one from the Alexandria database"}, "values": {"band_gap_eV": 2.42, "gap_type": "indirect", "valence_top_at": "zone-boundary point k = (0, 1, 0)", "conduction_bottom_at": "zone-boundary point k = (0, 1, 0.5)", "least_direct_gap_eV": 2.53, "least_direct_gap_at": "zone-boundary point k = (0, 1, 0)", "band_gap_with_spin_orbit_eV": 2.41, "sizes_of_the_largest_moments_within_atomic_spheres_μB": {"Cu": 0.68}}, "ground_state": {"method": "r²SCAN+rVV10", "program": "dft", "energy_above_hull_meV_per_atom": 50, "band_gap_eV": 1.1, "band_gap_with_spin_orbit_eV": 1.09, "magnetic_order": "ferromagnetic", "kind_of_order_is_decided_in_this_method": false}, "notes_on_the_results": {"notes": ["Both edges belong to the minority spin.", "The gap with spin–orbit coupling is HSE06's, less the 0.01 eV that the coupling takes from the gap in r²SCAN+rVV10 on this structure.", "The remaining notes are on the crystal's structure and ground state.", "The magnetic order is undecided, since the lowest states are too close to rank with confidence.", "The gap depends on the order: in r²SCAN+rVV10 and on the same k-points, another state, with opposed spins and no net moment, has a gap that is 0.07 eV wider."]}, "run_times": {"this_property": ["HSE06 single point with band energies (9 atoms, 36 k-points, bands at 4 k-points, spin-polarised): 36 s on 16 vCPUs (Intel Xeon)."]}}